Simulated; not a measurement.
{"formula": "Cs2MnSiS4", "space_group": "Fddd", "property": "band gap", "method": {"name": "HSE06, without phonons or spin–orbit coupling", "program": "dft", "known_error": "In our tests on eight chalcogenides of divalent manganese, HSE06 missed the measured gap by 0.3 eV on average, and was about 1 eV too narrow in the one oxide."}, "notes": ["Whether the gap is direct is judged in the zone of the magnetic cell, which is twice as large as the crystal's primitive cell and folds its bands.", "Excitations within a partly filled d shell can absorb light far below this gap.", "The remaining notes are on the crystal's structure and ground state.", "r²SCAN+rVV10 can choose the wrong magnetic order, or give one to a crystal that really has none."], "values": {"band_gap_eV": 3.73, "gap_type": "indirect", "least_direct_gap_eV": 3.8}, "structure": {"origin_choice": 2, "cell": {"a": 5.849, "b": 13.452, "c": 24.434}, "sites": [["Cs", "16g", 0.125, 0.125, 0.3009], ["Mn", "8a", 0.125, 0.125, 0.125], ["Si", "8b", 0.125, 0.125, 0.625], ["S", "32h", 0.0922, 0.2841, 0.8254]], "relaxed_in": "r²SCAN+rVV10", "starting_structure": "a calculated one from the Alexandria database"}, "ground_state": {"method": "r²SCAN+rVV10", "program": "dft", "energy_above_hull_meV_per_atom": 13, "band_gap_eV": 2.57, "magnetic_order": "antiferromagnetic"}, "run_times": {"this_property": ["HSE06 single point with band energies (32 atoms, 6 k-points, bands at 8 k-points, spin-polarised): 43 s on 32 vCPUs (AMD EPYC)."]}}